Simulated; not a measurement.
{"series": "The ions of TaClₙ(NMe2), in the gas", "what_changes": "the number of Cl ligands, n", "about": "These values are gathered from the members' own records, and the series may have further members that aren't given here. A pair of members is compared in the methods that have both. The methods disagree on it if two put it in opposite orders, each by more than any stated margin, and it's otherwise too close to tell if one is within that margin. Signs are counted likewise. A percentage is null where the mean size is within the margin. Agreement between methods doesn't show that they're right.", "quantities": [{"quantity": "the vertical ionisation energy, in eV", "methods_and_checks": ["Single points in PySCF, in a triple-zeta basis with diffuse functions (quadruple zeta for CCSD(T)), on ωB97X-D3(BJ) structures, with a shared spin–orbit shift and, unless the value is vertical, zero-point energy. A member may never have been made. The check that follows covers only the members that are marked as within it. On 24 measured vertical ionisation energies of transition metals' compounds (d⁰ and d¹⁰ halides and oxides, metallocenes and two carbonyls), ωB97M-V is off by a mean of 0.22 eV (2.3%), which passes the limit of 5% that was set beforehand, as do its trends."], "members": [{"member": "Ta(NMe2)", "note": "The lowest state of Ta(NMe2)⁺ at the neutral's structure differs from the neutral's by more than one electron's orbital, so a spectrum's first strong band may be another's. In the reference determinant of B2GP-PLYP-D3(BJ), Ta(NMe2) is a mixture of spins (⟨S²⟩ is 2.19, against 2.00 for a pure triplet), which makes B2GP-PLYP-D3(BJ) less sure.", "ωB97M-V": 6.73, "PBE0-D3(BJ)": 6.43, "r²SCAN-D4": 6.45, "B2GP-PLYP-D3(BJ)": 6.56, "CCSD(T)": 6.69}, {"member": "TaCl(NMe2)", "note": "The methods disagree on the spin of TaCl(NMe2): the quartet is lower in PBE0-D3(BJ) and r²SCAN-D4, by up to 0.08 eV. The relaxed TaCl(NMe2) is taken as the doublet in every method. In ωB97M-V, TaCl(NMe2) is a mixture of spins (⟨S²⟩ is 0.94, against 0.75 for a pure doublet), and no energy is corrected for that.", "ωB97M-V": 6.89, "PBE0-D3(BJ)": 6.66, "r²SCAN-D4": 6.67, "B2GP-PLYP-D3(BJ)": 6.67, "CCSD(T)": 6.82}, {"member": "TaCl2(NMe2)", "note": "The methods disagree on the spin of TaCl2(NMe2): the triplet is lower in PBE0-D3(BJ), by up to 0.02 eV. The relaxed TaCl2(NMe2) is taken as the singlet in every method. In ωB97M-V, TaCl2(NMe2) is a mixture of spins (⟨S²⟩ is 0.37, against 0.00 for a pure singlet), and no energy is corrected for that.", "ωB97M-V": 6.66, "PBE0-D3(BJ)": 6.48, "r²SCAN-D4": 6.44, "B2GP-PLYP-D3(BJ)": 6.45, "CCSD(T)": 6.54}, {"member": "TaCl3(NMe2)", "ωB97M-V": 6.97, "PBE0-D3(BJ)": 6.85, "r²SCAN-D4": 6.72, "B2GP-PLYP-D3(BJ)": 6.69, "CCSD(T)": 6.79}, {"member": "TaCl4(NMe2)", "ωB97M-V": 9.75, "PBE0-D3(BJ)": 9.5, "r²SCAN-D4": 9.3, "B2GP-PLYP-D3(BJ)": 9.76}], "agreement": {"margin": 0.05, "all methods": {"on_each_member's_sign": {"agree": 5, "disagree": 0}, "on_each_pair's_order": {"agree": 8, "disagree": 0, "too_close_to_tell": 2}}, "PBE0-D3(BJ) against ωB97M-V": {"on_each_member's_sign": {"agree": 5, "disagree": 0}, "on_each_pair's_order": {"agree": 9, "disagree": 0, "too_close_to_tell": 1}, "mean_difference": -0.216, "mean_absolute_difference_as_percent_of_the_mean_size": 2.9, "mean_absolute_difference_in_changes_between_members_as_percent_of_their_mean_size": 6.7}, "r²SCAN-D4 against ωB97M-V": {"on_each_member's_sign": {"agree": 5, "disagree": 0}, "on_each_pair's_order": {"agree": 8, "disagree": 0, "too_close_to_tell": 2}, "mean_difference": -0.284, "mean_absolute_difference_as_percent_of_the_mean_size": 3.8, "mean_absolute_difference_in_changes_between_members_as_percent_of_their_mean_size": 8.1}, "B2GP-PLYP-D3(BJ) against ωB97M-V": {"on_each_member's_sign": {"agree": 5, "disagree": 0}, "on_each_pair's_order": {"agree": 9, "disagree": 0, "too_close_to_tell": 1}, "mean_difference": -0.174, "mean_absolute_difference_as_percent_of_the_mean_size": 2.4, "mean_absolute_difference_in_changes_between_members_as_percent_of_their_mean_size": 9.8}, "CCSD(T) against ωB97M-V": {"on_each_member's_sign": {"agree": 4, "disagree": 0}, "on_each_pair's_order": {"agree": 5, "disagree": 0, "too_close_to_tell": 1}, "mean_difference": -0.102, "mean_absolute_difference_as_percent_of_the_mean_size": 1.5, "mean_absolute_difference_in_changes_between_members_as_percent_of_their_mean_size": 43.1}}}, {"quantity": "the adiabatic ionisation energy, in eV", "methods_and_checks": ["Single points in PySCF, in a triple-zeta basis with diffuse functions (quadruple zeta for CCSD(T)), on ωB97X-D3(BJ) structures, with a shared spin–orbit shift and, unless the value is vertical, zero-point energy. A member may never have been made. Each ion has the lowest form that any start reached. Other isomers weren't searched for, and may lie lower. The check that follows covers only the members that are marked as within it. On 23 measured adiabatic ionisation energies of transition metals' compounds (small oxides, carbonyls, Cp compounds and three monofluorides), ωB97M-V is off by a mean of 0.22 eV (2.9%), which passes the limit of 5% that was set beforehand, as do its trends."], "members": [{"member": "Ta(NMe2)", "note": "In the reference determinant of B2GP-PLYP-D3(BJ), Ta(NMe2) is a mixture of spins (⟨S²⟩ is 2.19, against 2.00 for a pure triplet), which makes B2GP-PLYP-D3(BJ) less sure. The doublet of Ta(NMe2)⁺ lies too close to its quartet to be sure of its spin.", "ωB97M-V": 6.66, "PBE0-D3(BJ)": 6.35, "r²SCAN-D4": 6.37, "B2GP-PLYP-D3(BJ)": 6.51, "CCSD(T)": 6.64}, {"member": "TaCl(NMe2)", "note": "The methods disagree on the spin of TaCl(NMe2): the quartet is lower in PBE0-D3(BJ) and r²SCAN-D4, by up to 0.08 eV. The relaxed TaCl(NMe2) is taken as the doublet in every method. In ωB97M-V, TaCl(NMe2) is a mixture of spins (⟨S²⟩ is 0.94, against 0.75 for a pure doublet), and no energy is corrected for that. Its own record has more doubts.", "ωB97M-V": 6.73, "PBE0-D3(BJ)": 6.49, "r²SCAN-D4": 6.5, "B2GP-PLYP-D3(BJ)": 6.51, "CCSD(T)": 6.69}, {"member": "TaCl2(NMe2)", "note": "The methods disagree on the spin of TaCl2(NMe2): the triplet is lower in PBE0-D3(BJ), by up to 0.02 eV. The relaxed TaCl2(NMe2) is taken as the singlet in every method. In ωB97M-V, TaCl2(NMe2) is a mixture of spins (⟨S²⟩ is 0.37, against 0.00 for a pure singlet), and no energy is corrected for that.", "ωB97M-V": 6.56, "PBE0-D3(BJ)": 6.39, "r²SCAN-D4": 6.36, "B2GP-PLYP-D3(BJ)": 6.36, "CCSD(T)": 6.48}, {"member": "TaCl3(NMe2)", "ωB97M-V": 6.5, "PBE0-D3(BJ)": 6.4, "r²SCAN-D4": 6.3, "B2GP-PLYP-D3(BJ)": 6.28, "CCSD(T)": 6.39}, {"member": "TaCl4(NMe2)", "ωB97M-V": 8.55, "PBE0-D3(BJ)": 8.37, "r²SCAN-D4": 8.25, "B2GP-PLYP-D3(BJ)": 8.55}], "agreement": {"margin": 0.05, "all methods": {"on_each_member's_sign": {"agree": 5, "disagree": 0}, "on_each_pair's_order": {"agree": 6, "disagree": 0, "too_close_to_tell": 4}}, "PBE0-D3(BJ) against ωB97M-V": {"on_each_member's_sign": {"agree": 5, "disagree": 0}, "on_each_pair's_order": {"agree": 7, "disagree": 0, "too_close_to_tell": 3}, "mean_difference": -0.2, "mean_absolute_difference_as_percent_of_the_mean_size": 2.9, "mean_absolute_difference_in_changes_between_members_as_percent_of_their_mean_size": 11.5}, "r²SCAN-D4 against ωB97M-V": {"on_each_member's_sign": {"agree": 5, "disagree": 0}, "on_each_pair's_order": {"agree": 9, "disagree": 0, "too_close_to_tell": 1}, "mean_difference": -0.244, "mean_absolute_difference_as_percent_of_the_mean_size": 3.5, "mean_absolute_difference_in_changes_between_members_as_percent_of_their_mean_size": 6.8}, "B2GP-PLYP-D3(BJ) against ωB97M-V": {"on_each_member's_sign": {"agree": 5, "disagree": 0}, "on_each_pair's_order": {"agree": 9, "disagree": 0, "too_close_to_tell": 1}, "mean_difference": -0.158, "mean_absolute_difference_as_percent_of_the_mean_size": 2.3, "mean_absolute_difference_in_changes_between_members_as_percent_of_their_mean_size": 11.9}, "CCSD(T) against ωB97M-V": {"on_each_member's_sign": {"agree": 4, "disagree": 0}, "on_each_pair's_order": {"agree": 5, "disagree": 0, "too_close_to_tell": 1}, "mean_difference": -0.0625, "mean_absolute_difference_as_percent_of_the_mean_size": 0.9, "mean_absolute_difference_in_changes_between_members_as_percent_of_their_mean_size": 39.2}}}, {"quantity": "the adiabatic electron affinity, in eV", "methods_and_checks": ["Single points in PySCF, in a triple-zeta basis with diffuse functions (quadruple zeta for CCSD(T)), on ωB97X-D3(BJ) structures, with a shared spin–orbit shift and, unless the value is vertical, zero-point energy. A member may never have been made. Each ion has the lowest form that any start reached. Other isomers weren't searched for, and may lie lower. The check that follows covers only the members that are marked as within it. On 36 measured adiabatic electron affinities of transition metals' compounds (mostly oxides and carbonyls, with only two halides), ωB97M-V is off by a mean of 0.20 eV (9.8%), which passes the limit of 12% that was set beforehand, as do its trends."], "members": [{"member": "Ta(NMe2)", "note": "In the reference determinant of B2GP-PLYP-D3(BJ), Ta(NMe2) is a mixture of spins (⟨S²⟩ is 2.19, against 2.00 for a pure triplet), which makes B2GP-PLYP-D3(BJ) less sure.", "ωB97M-V": 0.16, "PBE0-D3(BJ)": 0.27, "r²SCAN-D4": 0.21, "B2GP-PLYP-D3(BJ)": 0.08, "CCSD(T)": 0.26}, {"member": "TaCl(NMe2)", "note": "The methods disagree on the spin of TaCl(NMe2): the quartet is lower in PBE0-D3(BJ) and r²SCAN-D4, by up to 0.08 eV. The relaxed TaCl(NMe2) is taken as the doublet in every method. The methods disagree on the spin of TaCl(NMe2)⁻: the singlet is lower in r²SCAN-D4, by up to 0.06 eV. The relaxed TaCl(NMe2)⁻ is taken as the triplet in every method. Its own record has more doubts.", "ωB97M-V": 0.71, "PBE0-D3(BJ)": 0.63, "r²SCAN-D4": 0.45, "B2GP-PLYP-D3(BJ)": 0.71, "CCSD(T)": 0.77}, {"member": "TaCl2(NMe2)", "note": "The methods disagree on the spin of TaCl2(NMe2): the triplet is lower in PBE0-D3(BJ), by up to 0.02 eV. The relaxed TaCl2(NMe2) is taken as the singlet in every method. The methods disagree on the spin of TaCl2(NMe2)⁻: the quartet is lower in PBE0-D3(BJ) and r²SCAN-D4, by up to 0.09 eV. The relaxed TaCl2(NMe2)⁻ is taken as the doublet in every method. Its own record has more doubts.", "ωB97M-V": 0.83, "PBE0-D3(BJ)": 0.81, "r²SCAN-D4": 0.76, "B2GP-PLYP-D3(BJ)": 0.87, "CCSD(T)": 0.95}, {"member": "TaCl3(NMe2)", "note": "The triplet of TaCl3(NMe2)⁻ lies too close to its singlet to be sure of its spin. In ωB97M-V, TaCl3(NMe2)⁻ is a mixture of spins (⟨S²⟩ is 0.30, against 0.00 for a pure singlet), and no energy is corrected for that.", "ωB97M-V": 1.14, "PBE0-D3(BJ)": 0.99, "r²SCAN-D4": 1.0, "B2GP-PLYP-D3(BJ)": 1.0, "CCSD(T)": 1.16}, {"member": "TaCl4(NMe2)", "ωB97M-V": 2.13, "PBE0-D3(BJ)": 1.93, "r²SCAN-D4": 1.8, "B2GP-PLYP-D3(BJ)": 1.87}], "agreement": {"margin": 0.05, "all methods": {"on_each_member's_sign": {"agree": 5, "disagree": 0}, "on_each_pair's_order": {"agree": 10, "disagree": 0}}, "PBE0-D3(BJ) against ωB97M-V": {"on_each_member's_sign": {"agree": 5, "disagree": 0}, "on_each_pair's_order": {"agree": 10, "disagree": 0}, "mean_difference": -0.068, "mean_absolute_difference_as_percent_of_the_mean_size": 11.3, "mean_absolute_difference_in_changes_between_members_as_percent_of_their_mean_size": 17.2}, "r²SCAN-D4 against ωB97M-V": {"on_each_member's_sign": {"agree": 5, "disagree": 0}, "on_each_pair's_order": {"agree": 10, "disagree": 0}, "mean_difference": -0.15, "mean_absolute_difference_as_percent_of_the_mean_size": 17.1, "mean_absolute_difference_in_changes_between_members_as_percent_of_their_mean_size": 21.7}, "B2GP-PLYP-D3(BJ) against ωB97M-V": {"on_each_member's_sign": {"agree": 5, "disagree": 0}, "on_each_pair's_order": {"agree": 10, "disagree": 0}, "mean_difference": -0.088, "mean_absolute_difference_as_percent_of_the_mean_size": 10.5, "mean_absolute_difference_in_changes_between_members_as_percent_of_their_mean_size": 16.9}, "CCSD(T) against ωB97M-V": {"on_each_member's_sign": {"agree": 4, "disagree": 0}, "on_each_pair's_order": {"agree": 6, "disagree": 0}, "mean_difference": 0.075, "mean_absolute_difference_as_percent_of_the_mean_size": 10.6, "mean_absolute_difference_in_changes_between_members_as_percent_of_their_mean_size": 11.1}}}, {"quantity": "the peak of the total cross section for ionisation by electrons, in Å²", "methods_and_checks": ["The binary-encounter-Bethe (BEB) model, on PySCF's Hartree–Fock orbitals with its threshold moved to DFT's ionisation energy, or on G₀W₀'s levels from ωB97X-D3(BJ). Both have core potentials beyond Ne. On 1 measured peak cross section of a transition metal's compound, BEB on Hartree–Fock's levels is off by 0.30 Å² (2.0%), but that is too few to judge."], "members": [{"member": "Ta(NMe2)", "note": "In the reference determinant of B2GP-PLYP-D3(BJ), Ta(NMe2) is a mixture of spins (⟨S²⟩ is 2.19, against 2.00 for a pure triplet), which makes B2GP-PLYP-D3(BJ) less sure.", "BEB on Hartree–Fock's levels": 14.1, "BEB on G₀W₀'s levels": 16.4}, {"member": "TaCl(NMe2)", "note": "The methods disagree on the spin of TaCl(NMe2): the quartet is lower in PBE0-D3(BJ) and r²SCAN-D4, by up to 0.08 eV. The relaxed TaCl(NMe2) is taken as the doublet in every method. In ωB97M-V, TaCl(NMe2) is a mixture of spins (⟨S²⟩ is 0.94, against 0.75 for a pure doublet), and no energy is corrected for that.", "BEB on Hartree–Fock's levels": 16.0, "BEB on G₀W₀'s levels": 18.4}, {"member": "TaCl2(NMe2)", "note": "The methods disagree on the spin of TaCl2(NMe2): the triplet is lower in PBE0-D3(BJ), by up to 0.02 eV. The relaxed TaCl2(NMe2) is taken as the singlet in every method. In ωB97M-V, TaCl2(NMe2) is a mixture of spins (⟨S²⟩ is 0.37, against 0.00 for a pure singlet), and no energy is corrected for that.", "BEB on Hartree–Fock's levels": 18.7, "BEB on G₀W₀'s levels": 21.0}, {"member": "TaCl3(NMe2)", "BEB on Hartree–Fock's levels": 20.5, "BEB on G₀W₀'s levels": 23.7}, {"member": "TaCl4(NMe2)", "BEB on Hartree–Fock's levels": 22.8, "BEB on G₀W₀'s levels": 26.5}], "agreement": {"BEB on G₀W₀'s levels against BEB on Hartree–Fock's levels": {"on_each_member's_sign": {"agree": 5, "disagree": 0}, "on_each_pair's_order": {"agree": 10, "disagree": 0}, "mean_difference": 2.78, "mean_absolute_difference_as_percent_of_the_mean_size": 15.1, "mean_absolute_difference_in_changes_between_members_as_percent_of_their_mean_size": 16.9}}}, {"quantity": "the mean static electronic polarisability, in Å³", "methods_and_checks": ["ωB97M-V without its VV10 term, in PySCF, with all electrons in x2c-TZVPPall and diffuse functions. The polarisability is the electronic part alone, from the dipole in small static fields. The check that follows covers only the members that are marked as within it. On 16 measured polarisabilities (of hydrides, halides, three metallocenes and OsO4), ωB97M-V is off by a mean of 0.31 Å³ (3.6%), which passes the limit of 6% that was set beforehand, as do its trends."], "members": [{"member": "Ta(NMe2)", "note": "In the reference determinant of B2GP-PLYP-D3(BJ), Ta(NMe2) is a mixture of spins (⟨S²⟩ is 2.19, against 2.00 for a pure triplet), which makes B2GP-PLYP-D3(BJ) less sure.", "ωB97M-V": 17.4}, {"member": "TaCl(NMe2)", "note": "The methods disagree on the spin of TaCl(NMe2): the quartet is lower in PBE0-D3(BJ) and r²SCAN-D4, by up to 0.08 eV. The relaxed TaCl(NMe2) is taken as the doublet in every method. In ωB97M-V, TaCl(NMe2) is a mixture of spins (⟨S²⟩ is 0.94, against 0.75 for a pure doublet), and no energy is corrected for that.", "ωB97M-V": 16.2}, {"member": "TaCl2(NMe2)", "note": "The methods disagree on the spin of TaCl2(NMe2): the triplet is lower in PBE0-D3(BJ), by up to 0.02 eV. The relaxed TaCl2(NMe2) is taken as the singlet in every method. In ωB97M-V, TaCl2(NMe2) is a mixture of spins (⟨S²⟩ is 0.37, against 0.00 for a pure singlet), and no energy is corrected for that.", "ωB97M-V": 16.8}, {"member": "TaCl3(NMe2)", "ωB97M-V": 18.0}, {"member": "TaCl4(NMe2)", "ωB97M-V": 20.3}]}]}